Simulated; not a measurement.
{"compound": "In(iPr-guan)2Cl", "formula": "C18H40ClInN6", "g_per_mol": 490.8, "ligands_with_charges_guessed_from_their_bond_lengths": {"iPr-guan": "CC(C)N=C(N(C)C)[N-]C(C)C, bound by 2 N in the start", "Cl": "[Cl-], bound by 1 Cl in the start"}, "crystal": "This packing is hypothetical. The start is the measured structure of Al(iPr-guan)2Cl (at 207 K, Kenney et al., 2005, doi:10.1021/ic048433g; COD 4300830), with its Al replaced by In. A real crystal of the compound, if there is one, may pack or join in another way, which would probably make it less volatile. As it's used here, it's in P2_1/c and is made of molecules, with 4 C18H40ClInN6 in a primitive cell.", "method": "Plane-wave PAW DFT in VASP 6.6.1, at 520 eV, without spin–orbit coupling. rev-vdW-DF2 relaxed the crystal, with its cell and in its starting symmetry unless a mode at Γ proved clearly unstable, and the free molecule. r²SCAN-D4, r²SCAN+rVV10 and, in all but the dearest crystals, PBE0-D4 are single points on those structures. The compound is taken to stay this crystal and to evaporate whole: melting, other crystal forms, the loss of a ligand and decomposition weren't calculated, so a value doesn't show that it can be sublimed. Each molecule is in a cube that keeps it over 9 Å from its images, with a dipole correction. The crystal's k-mesh is 2×2×1 for its energies, in a primitive cell of 9.8×13.4×18.7 Å, and repeats over at least 10.5 Å for its relaxation. PBE0's exact exchange is cut off at 7 Å in both phases. No larger or smaller molecule was tried in the vapour. Its vibrations weren't calculated, so it has no vapour pressure, and the crystal's stability is untested.", "known_errors": ["In a check against measurements, rev-vdW-DF2 met our marks for enthalpies and temperatures, but missed our mark for changes between like compounds. They're mostly halides, carbonyls, cyclopentadienyls and β-diketonates, with no amide or alkoxide. Some vibrations, single points and gases' shapes were redone after its first scores.", "On 69 measured crystals the enthalpy's mean error was 13% in rev-vdW-DF2, 13% in r²SCAN-D4, 19% in r²SCAN+rVV10 and 11% in PBE0-D4, with biases of +8%, +3%, +17% and +3%. Part of that is the measurements', as two of one compound differ by 13% on average, in the 39 that have several. In rev-vdW-DF2 the change between 92 like pairs was off by 14 kJ/mol (81% of its mean size), with the right sign in 40 of the 53 changes of 10 kJ/mol or more.", "On 29, the kelvins at which a measured pressure is reached were off by 8%, 12%, 8% and 12%, in that order of methods, and the pressures by a mean 1.0, 1.6, 1.0 and 1.7 powers of ten. For the 16 metal-organics, hypothetical packings included, log10 of the calculated pressure over the measured one averaged +1.2, +1.9, +0.1 and +2.4, and 9 M(acac)3's entropies of sublimation were 12 to 20% too high, which r²SCAN+rVV10's high enthalpies offset.", "Hypothetical packings were off by 24% in 25 enthalpies and 15% in 6 temperatures, in rev-vdW-DF2. The worst temperature, ZrBr4's, was off by -44%.", "A second DFT program, our DFT code, repeated 44 early crystals' static energies on the same structures. It differed by a mean 1.5% in r²SCAN+rVV10, but was always lower in rev-vdW-DF2: by 4 to 7% for compounds with carbon, and by up to 18% for halides.", "In small crystals, 680 eV (six tested) or finer grids (five) moved the static energies by 0.6% at most. Another 3 Å on the least vacuum and the mesh's least repeat (eleven) moved them by up to 0.3%, or 2% in SbI3. A larger cell for the vibrations moved six crystals' entropies by up to 1.6%, and their lowest optical modes by up to 7%, but in 39 whose first cell had forces of over 0.04 eV/Å it moved the entropy by up to 6%, and in 17 of those a low mode by 10 to 58%. ", "For a random 30 early molecules of over 35 atoms, a longer search of the gas's shapes, from another seed, gained at most 0.6 kJ/mol (0.3% of the static energy). "], "spin": {"net_unpaired_electrons": "0", "about": "No other spin of the crystal's own molecule was calculated."}, "sublimation": [{"change": "In(iPr-guan)2Cl, crystal → In(iPr-guan)2Cl, gas", "static_energy_kJ_per_mol": {"rev-vdW-DF2": 138.8, "r²SCAN-D4": 124.0, "r²SCAN+rVV10": 144.4, "PBE0-D4": 116.8, "range": "27.6 kJ/mol, 21% of their mean size"}, "enthalpy_at_298_K_kJ_per_mol_guessed_as_2RT_less": {"rev-vdW-DF2": 133.9, "r²SCAN-D4": 119.0, "r²SCAN+rVV10": 139.4, "PBE0-D4": 111.8, "range": "27.6 kJ/mol, 22% of their mean size"}}], "parts_of_the_first_static_energy_kJ_per_mol": {"parting_the_rigid_molecules_in_rev-vdW-DF2": 149.2, "their_relaxing_in_the_gas_in_rev-vdW-DF2": -10.4, "the_D4_term_of_r²SCAN-D4": 81.8, "the_D4_term_of_PBE0-D4": 127.7}, "in_rev-vdW-DF2": {"mean_bonds_Å": {"relaxed_crystal": {"In–Cl": 2.447, "In–N": 2.224}, "gas": {"In–Cl": 2.41, "In–N": 2.24}}, "crystal": {"density_g_per_cm3": 1.35, "short_contacts_between_molecules_Å": {"Cl···H": 2.51, "H···H": 2.17, "C···H": 2.86, "In···C": 4.25}, "space_group": "P2_1/c", "hall_symbol": "-P 2ybc", "cell_Å_and_degrees": [13.402, 9.834, 18.662, 90.0, 101.028, 90.0], "fractional_sites": "In 0.2494 0.9463 0.2905; Cl 0.2815 0.7540 0.2148; N 0.3466 0.3052 0.2272; N 0.1157 0.8578 0.4599; N 0.2340 0.1144 0.2089; N 0.3587 0.1178 0.3103; N 0.1116 0.9450 0.3396; N 0.2565 0.8434 0.3983; C 0.2779 0.3966 0.1805; C 0.4533 0.3451 0.2404; C 0.1767 0.8488 0.5331; C 0.0102 0.8157 0.4523; C 0.3138 0.0633 0.1017; C 0.1284 0.0130 0.1012; C 0.5174 0.1194 0.4013; C 0.3517 0.1848 0.4367; C 0.0743 0.1852 0.3664; C 0.9696 0.0584 0.2613; C 0.2320 0.5921 0.3990; C 0.4055 0.6966 0.4108; C 0.2176 0.1084 0.1287; C 0.4138 0.1869 0.3757; C 0.0311 0.0463 0.3388; C 0.2995 0.7133 0.4287; C 0.3146 0.1819 0.2484; C 0.1600 0.8807 0.4002; H 0.1989 0.3729 0.1843; H 0.2866 0.3909 0.1227; H 0.2943 0.5016 0.1995; H 0.5019 0.2612 0.2649; H 0.4682 0.4356 0.2761; H 0.4750 0.3711 0.1879; H 0.2488 0.9032 0.5352; H 0.1931 0.7432 0.5515; H 0.1351 0.8972 0.5719; H 0.0065 0.7204 0.4831; H 0.9778 0.7961 0.3946; H 0.9630 0.8921 0.4740; H 0.3775 0.1334 0.1208; H 0.3000 0.0617 0.0415; H 0.3366 0.9604 0.1221; H 0.0587 0.0483 0.1184; H 0.1455 0.9098 0.1231; H 0.1136 0.0076 0.0410; H 0.5637 0.1222 0.3585; H 0.5068 0.0121 0.4157; H 0.5600 0.1707 0.4501; H 0.2796 0.2398 0.4199; H 0.3943 0.2337 0.4864; H 0.3345 0.0790 0.4500; H 0.1180 0.1780 0.4227; H 0.0125 0.2597 0.3654; H 0.1251 0.2238 0.3309; H 0.9390 0.9587 0.2407; H 0.9061 0.1300 0.2597; H 0.0188 0.0966 0.2246; H 0.2664 0.4958 0.4220; H 0.2234 0.5873 0.3392; H 0.1556 0.6001 0.4126; H 0.4531 0.7861 0.4288; H 0.4002 0.6846 0.3514; H 0.4434 0.6059 0.4383; H 0.1960 0.2099 0.1049; H 0.4258 0.2947 0.3628; H 0.9791 0.0127 0.3746; H 0.3084 0.7139 0.4890"}, "gas": {"In(iPr-guan)2Cl": {"search": "The learned potential OrbMol-v2 relaxed 40 shaken starts, with any groups turned, and no other isomer tried. DFT relaxed the shape that it has in the crystal's start, and the potential's lowest. They ended within 0.3 kJ/mol.", "ligand_atoms_at_bonding_distance": "In has 1 Cl and 4 N", "dipole_D": 5.5, "structure_Å": "In -0.311 0.387 -0.052; Cl -1.812 2.256 -0.306; N -1.563 -2.915 -2.015; N 2.902 1.249 2.241; N -0.576 -0.725 -1.999; N -1.191 -1.653 -0.024; N 1.860 0.820 0.137; N 0.568 0.736 1.998; C -0.952 -3.382 -3.243; C -2.799 -3.577 -1.637; C 3.055 0.765 3.598; C 3.867 2.247 1.817; C -2.564 -0.051 -3.339; C -0.292 0.992 -3.697; C -2.258 -2.700 1.924; C 0.240 -2.845 1.580; C 2.901 -1.064 -1.050; C 3.365 1.322 -1.738; C 0.187 3.009 2.938; C -1.376 1.085 3.415; C -1.047 -0.281 -3.319; C -1.131 -2.792 0.894; C 3.067 0.383 -0.567; C 0.072 1.495 3.155; C -1.119 -1.780 -1.363; C 1.791 0.943 1.476; H 0.046 -2.939 -3.351; H -1.556 -3.140 -4.140; H -0.844 -4.480 -3.197; H -3.270 -3.038 -0.807; H -2.634 -4.628 -1.338; H -3.500 -3.575 -2.494; H 2.390 -0.092 3.762; H 2.839 1.543 4.356; H 4.097 0.431 3.745; H 3.910 3.064 2.563; H 3.561 2.676 0.856; H 4.885 1.827 1.717; H -3.112 -0.975 -3.098; H -2.891 0.287 -4.336; H -2.838 0.718 -2.601; H 0.792 0.806 -3.727; H -0.493 1.791 -2.965; H -0.608 1.348 -4.689; H -3.246 -2.688 1.439; H -2.163 -1.769 2.504; H -2.224 -3.549 2.624; H 1.039 -2.976 0.833; H 0.290 -3.687 2.290; H 0.428 -1.908 2.128; H 2.750 -1.740 -0.194; H 3.795 -1.398 -1.601; H 2.025 -1.146 -1.714; H 3.512 2.357 -1.394; H 4.269 1.003 -2.279; H 2.521 1.323 -2.444; H -0.197 3.556 3.815; H -0.398 3.310 2.055; H 1.234 3.313 2.781; H -1.443 0.005 3.617; H -2.008 1.321 2.543; H -1.779 1.623 4.287; H -0.802 -1.041 -4.086; H -1.250 -3.728 0.317; H 3.921 0.402 0.134; H 0.651 1.230 4.060"}}}, "run_times": ["r²SCAN single point on a molecule, to choose its spin, in VASP (66 atoms): 216 s on 16 vCPUs (Intel Xeon).", "rev-vdW-DF2 relaxation of a crystal and its cell in VASP (264 atoms): 3,664 s on 32 vCPUs (AMD EPYC).", "single points on a crystal, up to r²SCAN+rVV10, in VASP (264 atoms): 816 s on 32 vCPUs (AMD EPYC).", "single points on a crystal, up to PBE0, in VASP (264 atoms): 4,156 s on 32 vCPUs (AMD EPYC).", "rev-vdW-DF2 single point on a molecule in its crystal's shape, in VASP (66 atoms): 259 s on 16 vCPUs (AMD EPYC).", "a search of a molecule's shapes, with the learned potential OrbMol-v2 (66 atoms): 189 s on 8 vCPUs (Intel Xeon).", "rev-vdW-DF2 relaxation of a molecule in VASP, 2 runs (66 atoms): 773 to 1,949 s each on 16 vCPUs (AMD EPYC).", "single points on a molecule, up to r²SCAN+rVV10, in VASP (66 atoms): 987 s on 16 vCPUs (AMD EPYC).", "single points on a molecule, up to PBE0, in VASP (66 atoms): 1,337 s on 16 vCPUs (AMD EPYC)."]}